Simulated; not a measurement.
{"formula": "MgCdTe2", "space_group": "Pm", "property": "surface energy and band edges", "of": {"face": "(1 0 -1)", "terminations": ["half a plane of Cd, with Te at 1.56 Å beneath it as cut", "half a plane of Cd, with 2 Te at 1.54 Å beneath it as cut"]}, "method": {"name": "r²SCAN+rVV10 on a slab, with HSE06 for the band edges that are marked so", "program": "dft", "known_error": "In our tests on ten faces, ionisation energies were on average 0.4 eV off in HSE06 and 0.8 in r²SCAN, and up to 1.1 and 1.7 too low (MgO), and seven faces' affinities 0.3 and 0.4 eV off on average, and up to 0.9 and 1.2; the surface energy is untested."}, "notes": ["The band edges are the crystal's own, and leave out the face's states in the gap, which either side may hold.", "The cut leaves half of one plane on each side, and a face that ends in a whole plane can have very different values.", "The slab's two sides differ, so its energy and stress are their means, and any pair of numbers is in the order of the terminations.", "The slab is bare and stoichiometric. A learned potential (PET-OMat) chose its cut and starting positions, from which r²SCAN+rVV10 relaxed it, with its middle held. A reconstruction may have been missed.", "The remaining notes are on the crystal's structure and ground state.", "The gap in r²SCAN+rVV10 is typically 20 to 30% too narrow, by our tests.", "With spin–orbit coupling a gap in r²SCAN+rVV10 is usually too narrow, so it needn't be nearer the real one than the gap without."], "caution": "Some of these results are doubtful; see the notes after them.", "values": {"mean_surface_energy_J_per_m2": 0.36, "ionisation_energy_eV": [5.25, 5.7], "electron_affinity_eV": [3.53, 3.98], "ionisation_energy_hse06_eV": [5.43, 5.92], "electron_affinity_hse06_eV": [3.32, 3.81], "empty_surface_states_below_conduction_bottom_eV": 0.25, "mean_tensile_surface_stress_averaged_over_directions_N_per_m": 0.1, "outer_atoms_move_out_from_slab_middle_A": [{"Cd": -0.69}, {"Cd": -1.45}]}, "structure": {"cell": {"a": 7.862, "b": 4.66, "c": 7.87, "beta": 108.48}, "sites": [["Mg", "1a", 0, 0, 0], ["Mg", "1b", 0.2502, 0.5, 0.2663], ["Cd", "1a", 0.5095, 0, 0.5082], ["Cd", "1b", 0.5025, 0.5, 0.003], ["Te", "1a", 0.1188, 0, 0.3823], ["Te", "1a", 0.6288, 0, 0.8831], ["Te", "1b", 0.1217, 0.5, 0.8805], ["Te", "1b", 0.6395, 0.5, 0.3842]], "relaxed_in": "r²SCAN+rVV10", "starting_structure": "a calculated one from the Alexandria database", "slab": {"atoms": 48, "thickness_A": 19.1, "surface_cell": {"a": 9.32, "b": 9.19, "gamma": 90.0}}}, "ground_state": {"method": "r²SCAN+rVV10", "program": "dft", "energy_above_hull_meV_per_atom": 71, "magnetic_order": "none"}, "notes_on_the_results": {"notes": ["Relaxing moves Cd atoms by up to 1.5 Å, so the values are of a face that has rearranged, and may no longer end as it was cut.", "The cut breaks 4.7 Cd–Te (2.81 to 2.85 Å) bonds per nm², besides 1.2 Mg–Cd (3.29 Å) contacts, for the two new faces together.", "The values leave out spin–orbit coupling, which takes the crystal's gap from 1.72 to 1.49 eV, and can move both band edges.", "The remaining notes are on the crystal's structure and ground state.", "Another structure of this formula, one from the Materials Project in space group R3m, lies 68 meV per atom below the crystal."]}, "run_times": {"this_property": ["The learned potential PET-OMat, first guess at the structure, which DFT may not use (8 atoms): 14 s on 4 vCPUs (AMD EPYC).", "The learned potential PET-OMat, screening and relaxations of candidate slabs, 4 runs (at most 128 atoms): from 40 s (1 face) to 4.0 min (14 faces) on 16 vCPUs, summing to 7.4 min.", "r²SCAN+rVV10 single point, 21 runs: from 12 s (24 atoms, 10 k-points, cell with vacuum) to 3.8 min (48 atoms, 36 k-points, cell with vacuum) on 16 vCPUs, summing to 23 min.", "r²SCAN+rVV10 single point, 6 runs: from 8 s (8 atoms, 60 k-points) to 20 s (16 atoms, 36 k-points) on 4 vCPUs, summing to 81 s.", "r²SCAN+rVV10 relaxation in a fixed cell, 7 runs (cell with vacuum): from 37 s (32 atoms, 4 k-points, 6 steps) to 5.0 min (48 atoms, 20 k-points, 6 steps) on 16 vCPUs, summing to 15 min.", "r²SCAN+rVV10 single point with band energies, 2 runs (cell with vacuum): 2.5 min (48 atoms, 9 k-points, bands at 12 k-points) and 2.8 min (40 atoms, 10 k-points, bands at 18 k-points) on 16 vCPUs (Intel Xeon).", "r²SCAN+rVV10 single point with band energies (8 atoms, 45 k-points, bands at 1 k-point): 9 s on 4 vCPUs (AMD EPYC).", "HSE06 single point with band energies (8 atoms, 45 k-points, bands at 1 k-point): 25 s on 16 vCPUs (Intel Xeon).", "HSE06 single point, 3 runs (cell with vacuum): from 66 s (24 atoms, 3 k-points) to 4.7 min (32 atoms, 9 k-points) on 16 vCPUs (Intel Xeon), summing to 8.1 min.", "Together these used 16 vCPU-hours.", "These runs were for 5 cuts of its faces together."]}}